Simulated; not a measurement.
{"formula": "Rb2Zn(N3)4", "space_group": "Pca2_1", "property": "relaxed structure and formation energy", "method": {"name": "r²SCAN", "program": "dft", "known_error": "On compounds other than oxides and halides in our tests, it missed measured formation enthalpies by 0.06 eV per atom and volumes by 1.6% on average. Its competing phases and elements may have used any of our builds. Put on one zero, their energies agreed within 0.13 meV per atom in nine of ten, but about one magnetic run in fifty ended in another state."}, "notes": ["The hull is built from a list of measured and predicted phases of these elements, in the same method. Most of those were relaxed by a learned potential and then loosely by DFT, which in a few left the potential's cell as it was.", "A label such as Rb1 counts that element's sites, in the structure's order.", "The formation energy is relative to bcc Rb, hcp Zn and N₂ molecules.", "Our list of phases has no other structure of this formula, so none was compared.", "r²SCAN makes azides too stable beside N₂. In our tests without dispersion, 11 metal azides all came out below their measured formation enthalpies (Gray and Waddington, 1956, Proc. R. Soc. Lond. A 235, 106), by 0.5 to 1.1 eV for each N₃ group. So an azide can seem stable though the real one would release energy by giving off N₂.", "The gap in r²SCAN is typically 20 to 30% too narrow, by our tests."], "structure": {"cell": {"a": 20.618, "b": 6.642, "c": 7.277}, "sites": [["Rb", "4a", 0.014, 0.1788, 0], ["Rb", "4a", 0.1959, 0.1811, 0.2398], ["Zn", "4a", 0.1294, 0.5581, 0.7659], ["N", "4a", 0.0493, 0.4396, 0.6534], ["N", "4a", 0.0553, 0.2232, 0.3989], ["N", "4a", 0.0533, 0.3304, 0.524], ["N", "4a", 0.0933, 0.8186, 0.2004], ["N", "4a", 0.1047, 0.8574, 0.736], ["N", "4a", 0.1077, 0.6762, 0.1189], ["N", "4a", 0.1227, 0.5275, 0.0371], ["N", "4a", 0.1338, 0.005, 0.7756], ["N", "4a", 0.1596, 0.1547, 0.8148], ["N", "4a", 0.2062, 0.5287, 0.6043], ["N", "4a", 0.2272, 0.6831, 0.5436], ["N", "4a", 0.2514, 0.8291, 0.983]], "relaxed_in": "r²SCAN", "before_relaxation": {"source": "a calculated one from the Materials Project", "space_group": "Pca2_1", "cell": {"a": 21.164, "b": 6.676, "c": 7.348}, "sites": [["Rb", "4a", 0.0136, 0.1797, 0], ["Rb", "4a", 0.1957, 0.1921, 0.2581], ["Zn", "4a", 0.1305, 0.562, 0.7583], ["N", "4a", 0.0517, 0.4378, 0.6466], ["N", "4a", 0.0535, 0.2297, 0.3854], ["N", "4a", 0.054, 0.3331, 0.5141], ["N", "4a", 0.094, 0.8122, 0.2034], ["N", "4a", 0.1033, 0.8636, 0.7272], ["N", "4a", 0.108, 0.6725, 0.1163], ["N", "4a", 0.1224, 0.525, 0.031], ["N", "4a", 0.1343, 0.0086, 0.7621], ["N", "4a", 0.1626, 0.155, 0.7968], ["N", "4a", 0.2063, 0.53, 0.5965], ["N", "4a", 0.2284, 0.6846, 0.5393], ["N", "4a", 0.2495, 0.8319, 0.9817]]}}, "values": {"formation_energy_eV_per_atom": 0.067, "energy_above_hull_meV_per_atom": 173, "cohesive_energy_eV_per_atom": 3.96, "band_gap_eV": 4.3, "gap_is_direct": false, "least_direct_gap_eV": 4.31, "density_g_per_cm3": 2.7, "volume_Å3_per_atom": 16.61, "magnetic_order": "none", "dimensions_of_bonding": 3, "is_polar": true, "nearest_neighbours_Å": {"N–N": 1.15, "Zn–N": 1.98, "Rb–N": 3.0}, "neighbours": {"Rb1": "11 N at 3.00 to 3.43 Å [1 more N at 3.55 Å]", "Rb2": "9 N at 3.03 to 3.52 Å [3 more N at 3.71 to 3.80 Å]", "Zn": "8 N (4 at 1.98 to 2.06 and 4 at 2.72 to 2.80 Å) [1 more N at 2.97 Å]", "N1 and N7": "1 N at 1.19 Å, 1 Zn at 1.99 to 2.00 Å (N–N–Zn 115 to 120°) and 2 Rb at 3.06 to 3.23 Å", "N2 and N4": "1 N at 1.16 Å and 3 Rb at 3.04 to 3.24 Å", "N3, N6 and N11": "2 N at 1.15 to 1.20 Å (178 to 179° apart)", "N5": "1 N at 1.18 Å, 1 Zn at 2.06 Å (N–N–Zn 130°) and 2 Rb at 3.00 and 3.43 Å", "N8": "2 N at 1.16 and 1.18 Å (177° apart) and 1 Rb at 3.18 Å", "N9": "1 N at 1.16 Å, 1 Zn at 2.77 Å and 3 Rb (1 at 3.03, 1 at 3.19 and 1 at 3.29 Å)", "N10": "1 N at 1.20 Å, 1 Zn at 1.98 Å (N–N–Zn 115°) and 2 Rb at 3.22 and 3.52 Å", "N12": "1 N at 1.15 Å and 2 Rb at 3.13 and 3.20 Å"}, "shortest_distances_of_other_pairs_Å": {"Rb–Zn": 3.86}, "lowest_mixture_of_other_formulas": [{"formula": "RbN3", "space_group": "I4/mcm", "share_of_atoms": 0.533, "formation_energy_eV_per_atom": -0.183, "structure_is_from": "the Materials Project"}, {"formula": "N2", "space_group": "Pa-3", "share_of_atoms": 0.356, "formation_energy_eV_per_atom": -0.016, "structure_is_from": "the Materials Project"}, {"formula": "Zn3N2", "space_group": "Ia-3", "share_of_atoms": 0.111, "formation_energy_eV_per_atom": -0.029, "structure_is_from": "the Materials Project"}], "energy_above_that_mixture_meV_per_atom": 173}, "notes_on_the_results": {"notes": ["DFT reaches this structure both by itself and after a learned potential has taken the relaxation's first steps. No distortion of lower symmetry was looked for, except any that an order of spins or orbitals brings, so the crystal may be unstable against one.", "The relaxed crystal is itself among the listed phases, one from the Materials Project, and the Materials Project or the COD lists a sample in its space group.", "No moments survive from a start with parallel spins.", "The band gap is indirect, from Γ to a point near k = (0.17, 0.5, 0.28). The least direct gap lies at the zone-boundary point k = (0, 0.5, 0). Here k is in the reciprocal axes of the conventional cell."]}, "run_times": {"relaxation_and_ground_state": ["The learned potential PET-MAD, first guess at the structure, which DFT may not use (60 atoms): 22 s on 4 vCPUs (AMD EPYC).", "r²SCAN single point, 3 runs (60 atoms): from 24 s (12 k-points, spin-polarised) to 26 s (36 k-points) on 16 vCPUs (AMD EPYC), summing to 75 s.", "r²SCAN relaxation, 2 runs (60 atoms): 22 s (9 k-points, 7 steps) and 32 s (12 k-points, 9 steps) on 16 vCPUs (AMD EPYC).", "r²SCAN single point with band energies, 3 runs (60 atoms, 12 k-points): from 19 s (bands at 7 k-points) to 59 s (bands at 39 k-points) on 16 vCPUs (AMD EPYC), summing to 2.0 min.", "Together these used 68 vCPU-minutes."]}}